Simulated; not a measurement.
{"material": "Hf0.5Zr0.5O2 with Al on 12.5% of the cation sites and W on 6.25% of the cation sites, stress-free", "series": ["Hf0.5Zr0.5O2 with 2n Al on cation sites and n W on cation sites, in a cell of 32 formula units, stress-free: the number n changes", "Fluorite oxides with 4 Al on cation sites and 2 W on cation sites, in a cell of 32 formula units, stress-free: the host changes", "Hf0.5Zr0.5O2 with 4 X on cation sites and 2 W on cation sites, in a cell of 32 formula units, stress-free: the element X changes"], "method": "Plane-wave PAW DFT in our DFT code, with static nuclei, in a neutral periodic cell of 32 formula units, Hf13Zr13Al4W2O64. Structures were searched with the learned potential PET-MAD, which also proposed the steps, and relaxed on r²SCAN+rVV10's forces at the k-point (¼, ¼, ¼). Values in r²SCAN, PBEsol and LDA are each relaxed again in that functional, on its own lattice, and HSE06's are single points on the r²SCAN+rVV10 structures. Energies, gaps and charges are taken on four k-points that include Γ, after a search for lower electronic states, which also tries spin in the main method, and in the others if the gap is narrow. A gap is between the last filled and the first empty level there, a defect's included. The smooth cutoff is centred at 570 eV, or 510 eV in HSE06. The cell's edges are free and its angles held. The polar phase's long axis is a, its polar and spacer layers alternate along b, and its polar axis is c. Space groups are those of the pure oxides. The starting state was tested for a plateau by relaxing its atoms further, towards 0.001 eV/Å, and then its cell if they moved, and any fall of over 0.5 meV per formula unit was kept. The reversed states and any minimum on a route weren't tested so. The cations are in one fixed quasi-random arrangement. Coordinations are Hoppe's effective ones, with their weighted bond lengths. The dopants' and vacancies' sites aren't searched again in the reversed state, so it can differ in energy. Uniform reversal is a climbing elastic band on which the rows of anions along c are held in step, as is the ions' net shift along a and b. The atoms are otherwise free. A barrier is its top over the starting state. That top wasn't tested for a second unstable direction, so a lower way may lie beside it. The polarisation is half the charge that a reversal moves along c, by Berry phases. Those phases, and the images' and the reversed state's energies, are at (¼, ¼, ¼). The steepest slope is the field along c at which the band's own path would run downhill throughout. Nothing is relaxed in a field, so it only estimates the intrinsic coercive field. Real films switch by nuclei and moving walls, at lower fields. The free path holds no atoms, and its barrier depends on the cell's size. It was searched with PET-MAD, on which its way between the saddles rests. The other methods have only the saddle that is highest in the main one.", "known_errors": ["The checks against measurements give mean differences, for r²SCAN+rVV10 unless another method is named. Our marks were set beforehand. A value's is in brackets, and changes between compositions or stresses have to be within 50% of their size, with 80% going the right way.", "The polarisation by the tetragonal route, against spontaneous ones inferred from Y-doped HfO2 films: 12% off on 3 values (mark 20%). This met our marks.", "That polarisation, against √3 times the remanent one of (111) HfO2 films with Ce, Y or Zr: 2.1 times as large on 5 values (mark 20%); the changes are 46% off; 2 of 2 go the right way. This missed our marks. A remanent value counts only the part of a film that is polar and switches.", "The steepest slope of a uniform reversal's energy against its polarisation, on the route where it's least, against the coercive fields along c of (111) HfO2 films with Ce, Y or Zr: 7.7 times as large on 5 values (mark 50%). This missed our marks. Films switch by nuclei and moving walls.", "Barriers have no measured values. Other dopants weren't checked, nor the effects of vacancies or strain.", "VASP's r²SCAN+rVV10 differs by 4% on 22 barriers (of 74 meV per formula unit on average).", "In undoped crystals, on 24 barriers (of 106 meV per formula unit on average), the differences from the RPA are 5% for r²SCAN+rVV10, 7% for r²SCAN, 5% for PBEsol, 9% for LDA and 12% for HSE06.", "The free path is searched twice, the second time harder, and the lower sound one is kept. ", "Our DFT code warns that the Berry phases' mesh is coarse, but 2×2×4 k-points changed 15 polarisations by 0.3% at most.", "Another quasi-random arrangement of the dopants changed 48 uniform barriers by 11% on average, and 37 meV per formula unit at most."], "doubts": ["Some of these results are doubtful; see the notes after them."], "starting_state": {"r²SCAN+rVV10": {"a_b_c_A": [5.276, 4.984, 5.03], "volume_per_cation_site_A3": 33.07, "by_element": {"Al": {"coordination": 5.1, "bond_A": 1.928, "bader_charge_e": 2.6}, "Hf": {"coordination": 6.3, "bond_A": 2.109, "bader_charge_e": 2.73}, "Zr": {"coordination": 6.4, "bond_A": 2.13, "bader_charge_e": 2.69}, "W": {"coordination": 5.0, "bond_A": 1.884, "bader_charge_e": 3.12}, "O": {"coordination": 3.0, "bond_A": 2.068, "bader_charge_e": -1.36}}, "mean_anion_shifts_from_fluorite_A": {"tetragonal_along_a": 0.399, "polar_along_c": 0.191, "antipolar_along_c": 0.274}}, "gap_eV": {"r²SCAN+rVV10": 2.76, "HSE06": 3.8}}, "uniform_reversal": {"by the tetragonal structure": {"motion": "The threefold oxygens go back through their fluorite sites, and the same layers end polar.", "no_band_to_a_reversed_state": "In r²SCAN+rVV10 the reversed state relaxed to a structure nearer to the tetragonal phase. It ended 0.33 Å rms from the pure tetragonal phase, with 1 atom over 0.7 Å from its sites, and 17% of the way to the polar phase.", "HSE06_along_the_band": {"about": "The r²SCAN+rVV10 top is image 2, where the start is 0. HSE06 was run on each inner image whose r²SCAN+rVV10 energy over the start is positive and exceeds 80% of HSE06's at that top, and its highest counts as its top. Its own path wasn't relaxed.", "energy_by_image_meV_per_formula_unit": {"1": 4.4, "2": 4.8, "3": -3.4}}, "r²SCAN+rVV10": {"tetragonal_minimum": "a distorted one, in which only 50% of the Hf and Zr that could have eight bonds keep them", "anions'_mean_travel_against_the_cations_A": 0.212, "effective_charge_of_an_anion_over_that_travel_e": -1.89, "images": {"charge_switched_uC_per_cm2": [0.0, 5.6, 11.6, 16.3, 23.8, 30.3, 35.4, 38.2, 38.9], "energy_meV_per_formula_unit": [0.0, 7.3, 11.4, 6.5, -6.1, -21.2, -34.2, -43.7, -49.4], "largest_force_left_eV_per_A": 0.04}}, "top": {"r²SCAN+rVV10": {"a_b_c_A": [5.299, 5.004, 5.028], "volume_per_cation_site_A3": 33.33, "by_element": {"Al": {"coordination": 4.6, "bond_A": 1.883, "bader_charge_e": 2.59}, "Hf": {"coordination": 6.0, "bond_A": 2.101, "bader_charge_e": 2.73}, "Zr": {"coordination": 6.2, "bond_A": 2.123, "bader_charge_e": 2.69}, "W": {"coordination": 5.0, "bond_A": 1.881, "bader_charge_e": 3.13}, "O": {"coordination": 2.8, "bond_A": 2.053, "bader_charge_e": -1.36}}, "mean_anion_shifts_from_fluorite_A": {"tetragonal_along_a": 0.401, "polar_along_c": 0.127, "antipolar_along_c": 0.189}}, "gap_eV": {"r²SCAN+rVV10": 2.99, "HSE06": 4.06}}}, "with the layers changing roles": {"motion": "The spacer layers turn polar as the polar ones turn into spacers. Halfway is the Pbcn structure, or the tetragonal one where the antipolar shift vanishes.", "barrier_meV_per_formula_unit": {"r²SCAN+rVV10": 14.8, "PBEsol": 18.1}, "HSE06_along_the_band": {"about": "The r²SCAN+rVV10 top is image 3, where the start is 0. HSE06 was run on each inner image whose r²SCAN+rVV10 energy over the start is positive and exceeds 80% of HSE06's at that top, and its highest counts as its top. Its own path wasn't relaxed.", "energy_by_image_meV_per_formula_unit": {"1": -2.6, "2": -3.3, "3": -8.1, "4": -19.7, "5": -30.8, "6": -37.3, "7": -35.5, "8": -31.2, "9": -27.4}}, "another_way": "In r²SCAN+rVV10 this band keeps an antipolar shift halfway, as the Pbcn structure does. A second band to the same state, begun by the tetragonal structure, has a barrier of 10.9 meV per formula unit. So this route's other values aren't for the lowest way to that state. It's also under the other routes' barriers to reversal.", "polarisation_uC_per_cm2": {"r²SCAN+rVV10": 35.7, "PBEsol": 37.4, "LDA": 44.6}, "steepest_slope_as_a_field_there_and_back_MV_per_cm": {"r²SCAN+rVV10": [4.2, 7.9], "PBEsol": [4.8, 7.8]}, "reversed_state's_energy_meV_per_formula_unit": {"r²SCAN+rVV10": -23.5, "PBEsol": -21.4, "LDA": -17.8}, "no_field": "In LDA the band takes another way, or is too irregular for one.", "antipolar_shift_near_halfway_A": {"r²SCAN+rVV10": 0.34, "PBEsol": 0.34, "LDA": 0.06}, "r²SCAN+rVV10": {"anions'_mean_travel_against_the_cations_A": 0.381, "effective_charge_of_an_anion_over_that_travel_e": -1.94, "images": {"charge_switched_uC_per_cm2": [0.0, 8.9, 17.7, 25.5, 32.0, 36.6, 39.2, 41.5, 44.1, 49.5, 56.7, 64.5, 71.4], "energy_meV_per_formula_unit": [0.0, 4.8, 11.9, 14.8, 12.0, 7.4, 5.2, 5.4, 6.2, 3.0, -6.8, -18.8, -23.5], "largest_force_left_eV_per_A": 0.05}}, "top": {"r²SCAN+rVV10": {"a_b_c_A": [5.44, 4.956, 5.07], "volume_per_cation_site_A3": 34.16, "by_element": {"Al": {"coordination": 5.3, "bond_A": 1.923, "bader_charge_e": 2.6}, "Hf": {"coordination": 5.6, "bond_A": 2.077, "bader_charge_e": 2.73}, "Zr": {"coordination": 5.7, "bond_A": 2.098, "bader_charge_e": 2.69}, "W": {"coordination": 5.2, "bond_A": 1.885, "bader_charge_e": 3.15}, "O": {"coordination": 2.7, "bond_A": 2.041, "bader_charge_e": -1.36}}, "mean_anion_shifts_from_fluorite_A": {"tetragonal_along_a": 0.474, "polar_along_c": 0.061, "antipolar_along_c": 0.299}}, "gap_eV": {"r²SCAN+rVV10": 3.05, "HSE06": 4.07}}}, "across the cation planes": {"motion": "The threefold oxygens go on through a plane of cations, by the Pbcm structure. That moves charge the opposite way to the other two routes.", "barrier_meV_per_formula_unit": {"r²SCAN+rVV10": 159.3, "PBEsol": 153.9, "LDA": 141.1, "HSE06": 193.7}, "polarisation_uC_per_cm2": {"r²SCAN+rVV10": 82.4, "PBEsol": 81.0, "LDA": 77.3}, "steepest_slope_as_a_field_there_and_back_MV_per_cm": {"r²SCAN+rVV10": [15.6, 15.5], "PBEsol": [15.7, 15.3], "LDA": [15.9, 15.1]}, "reversed_state's_energy_meV_per_formula_unit": {"r²SCAN+rVV10": 2.8, "PBEsol": 1.5, "LDA": -0.7}, "r²SCAN+rVV10": {"anions'_mean_travel_against_the_cations_A": 0.833, "effective_charge_of_an_anion_over_that_travel_e": -2.04, "images": {"charge_switched_uC_per_cm2": [0.0, 9.2, 21.1, 37.6, 57.2, 78.2, 102.8, 125.0, 141.4, 155.0, 164.7], "energy_meV_per_formula_unit": [0.0, 7.5, 33.2, 86.1, 137.3, 159.3, 137.0, 96.3, 53.4, 12.6, 2.8], "largest_force_left_eV_per_A": 0.07}}, "top": {"r²SCAN+rVV10": {"a_b_c_A": [5.209, 4.915, 4.983], "volume_per_cation_site_A3": 31.89, "by_element": {"Al": {"coordination": 5.1, "bond_A": 1.925, "bader_charge_e": 2.59}, "Hf": {"coordination": 6.5, "bond_A": 2.123, "bader_charge_e": 2.72}, "Zr": {"coordination": 6.2, "bond_A": 2.127, "bader_charge_e": 2.67}, "W": {"coordination": 5.6, "bond_A": 1.93, "bader_charge_e": 3.12}, "O": {"coordination": 3.0, "bond_A": 2.069, "bader_charge_e": -1.35}}, "mean_anion_shifts_from_fluorite_A": {"tetragonal_along_a": 0.37, "polar_along_c": 0.566, "antipolar_along_c": 0.594}}, "gap_eV": {"r²SCAN+rVV10": 2.24, "HSE06": 3.27}}}}, "easiest_uniform_route": {"r²SCAN+rVV10": "with the layers changing roles", "PBEsol": "with the layers changing roles", "note": "r²SCAN+rVV10 counts the second band with the layers changing roles. The other methods have only the first bands."}, "lowest_free_path_found": {"search": "PET-MAD relaxed 8 paths, towards 2 reversed states. The one that was kept, by its r²SCAN+rVV10 top, began as the route with the layers changing roles, taken as a moving front. It has 1 high summit in PET-MAD, of which r²SCAN+rVV10 refined 1. No path began from the second, lower band with the layers changing roles, which might have led to a lower one.", "barrier_meV_per_formula_unit": null}, "changes": {"from": "Hf0.5Zr0.5O2, stress-free", "the barrier to uniform reversal with the layers changing roles, in meV per formula unit": {"r²SCAN+rVV10": -83.5, "PBEsol": -79.2, "methods_agree_on_the_sign": "yes among these, but the polar phase isn't kept in r²SCAN, and there is no value in LDA"}, "the barrier to uniform reversal across the cation planes, in meV per formula unit": {"r²SCAN+rVV10": 11.1, "PBEsol": 1.5, "LDA": -7.2, "HSE06": 12.2, "methods_agree_on_the_sign": "no among these, but the polar phase isn't kept in r²SCAN"}, "the polarisation that reverses across the cation planes, in μC/cm²": {"r²SCAN+rVV10": 15.1, "PBEsol": 14.0, "LDA": 10.6, "methods_agree_on_the_sign": "yes among these, but the polar phase isn't kept in r²SCAN"}}, "r²SCAN+rVV10_structure_at_the_top_with_the_layers_changing_roles": {"cell_A": [[10.879, 0.0, 0.0], [0.0, 9.911, 0.0], [0.0, 0.0, 10.139]], "fractional_positions": {"Al": "0.0340 0.0034 0.0109; 0.5455 0.5063 0.5104; 0.4739 0.7512 0.7690; 0.7188 0.5026 0.2704", "Hf": "0.0191 0.9998 0.5078; 0.9810 0.2357 0.7571; 0.0100 0.4992 0.5163; 0.9765 0.7540 0.2559; 0.2633 0.2458 0.5159; 0.2857 0.7394 0.5133; 0.4841 0.2522 0.7551; 0.5348 0.5108 0.9956; 0.4803 0.7419 0.2513; 0.7287 0.0004 0.7641; 0.7753 0.2502 0.0110; 0.7671 0.2515 0.5089; 0.7713 0.7436 0.0104", "Zr": "0.9719 0.2423 0.2511; 0.0198 0.5107 0.9946; 0.9775 0.7637 0.7658; 0.2236 0.9971 0.2570; 0.2345 0.0038 0.7611; 0.2670 0.2501 0.0076; 0.2361 0.5076 0.7487; 0.2764 0.7467 0.9930; 0.5148 0.0086 0.0082; 0.5168 0.9825 0.5295; 0.7278 0.0023 0.2509; 0.7343 0.5101 0.7486; 0.7656 0.7421 0.4965", "W": "0.2078 0.5035 0.2601; 0.4743 0.2566 0.2800", "O": "0.1563 0.1334 0.1194; 0.0893 0.1278 0.3703; 0.1496 0.1314 0.6233; 0.0900 0.1230 0.8754; 0.0724 0.4013 0.1694; 0.1782 0.3984 0.4140; 0.0801 0.3893 0.6675; 0.1808 0.4028 0.9181; 0.1708 0.6212 0.1205; 0.0761 0.6085 0.3553; 0.1571 0.6246 0.6055; 0.1084 0.6422 0.8678; 0.0703 0.9000 0.1597; 0.1681 0.8788 0.4114; 0.0852 0.8925 0.6646; 0.1754 0.9002 0.9214; 0.4142 0.1507 0.1324; 0.3335 0.1424 0.3603; 0.3973 0.1180 0.6199; 0.3476 0.1202 0.8804; 0.3124 0.3775 0.1869; 0.4320 0.3627 0.4231; 0.3260 0.3495 0.6733; 0.4283 0.3612 0.9208; 0.4221 0.6348 0.0928; 0.3182 0.6241 0.3303; 0.4164 0.6106 0.5807; 0.3563 0.6327 0.8398; 0.3284 0.8641 0.1583; 0.4177 0.8580 0.4106; 0.3378 0.8516 0.6710; 0.4288 0.8578 0.9115; 0.6600 0.1274 0.1133; 0.5775 0.1405 0.3635; 0.6500 0.1220 0.6170; 0.5894 0.1279 0.8666; 0.5553 0.3781 0.1799; 0.6768 0.3991 0.4169; 0.5774 0.3926 0.6587; 0.6783 0.3958 0.9143; 0.6727 0.6035 0.1190; 0.5796 0.6145 0.3607; 0.6606 0.6153 0.5999; 0.5964 0.6428 0.8563; 0.5747 0.8901 0.1658; 0.6651 0.8985 0.4180; 0.5743 0.8718 0.6793; 0.6777 0.9001 0.9290; 0.9133 0.1177 0.1019; 0.8337 0.1264 0.3620; 0.9038 0.1182 0.6122; 0.8328 0.1387 0.8527; 0.8147 0.3654 0.1776; 0.9279 0.3485 0.4233; 0.8336 0.3610 0.6645; 0.9302 0.3555 0.9189; 0.9259 0.6439 0.0995; 0.8294 0.6210 0.3468; 0.9034 0.6267 0.6142; 0.8532 0.6231 0.8660; 0.8197 0.8499 0.1752; 0.9180 0.8582 0.4187; 0.8254 0.8573 0.6686; 0.9289 0.8773 0.9234"}}, "notes_on_the_results": {"doubts": ["In r²SCAN, the polar phase relaxed to a structure nearer to the Pbcn phase. It ended 0.12 Å rms from the pure Pbcn phase, with 0 atoms over 0.7 Å from its sites, and 2% of the way to the monoclinic phase.", "On the route with the layers changing roles none of HSE06's inner points lies above the start, so it's given no barrier.", "In LDA the band with the layers changing roles settled on another way than in r²SCAN+rVV10, so its top (19.1 meV per formula unit) isn't counted as this route's barrier.", "In LDA no saddle was found near the free path's top, so it has no value there.", "The structure found as the free path's top lies no higher than an end of its path in r²SCAN+rVV10 (-3.9 meV per formula unit), PBEsol (-0.4 meV per formula unit) and HSE06 (-32.5 meV per formula unit), so no barrier is given.", "The free path's top lies at -0.62 eV a cell in PET-MAD and -0.12 in r²SCAN+rVV10, where an atom has moved 0.32 Å from the path. So the search is a poor guide here, and it wasn't tested that this saddle still joins the two states."]}, "run_times": ["tighter r²SCAN+rVV10 relaxations of the phases in our DFT code, 13 runs (96 atoms): 59 to 111 s each on 8 vCPUs (AMD EPYC 9755).", "one route's r²SCAN+rVV10 relaxations and elastic bands in our DFT code, with starts and steps from PET-MAD, 4 runs (96 atoms): 1,021 to 1,662 s each on 8 vCPUs (AMD EPYC 9755).", "a search for paths with PET-MAD, and its r²SCAN+rVV10 saddles in our DFT code, 2 runs (96 atoms): 667 to 1,541 s each on 16 vCPUs (AMD EPYC 9755, Intel Xeon 6975P-C).", "r²SCAN+rVV10 single points in our DFT code, with a search for lower electronic states and Bader charges (96 atoms): 1,541 s on 8 vCPUs (AMD EPYC 9755).", "the phases, bands and saddle relaxed again in r²SCAN, in our DFT code, with steps from PET-MAD (96 atoms): 486 s on 8 vCPUs (AMD EPYC 9755).", "tighter r²SCAN relaxations of the phases in our DFT code (96 atoms): 359 s on 8 vCPUs (AMD EPYC 9755).", "r²SCAN single points in our DFT code, with a search for lower electronic states (96 atoms): 428 s on 8 vCPUs (AMD EPYC 9755).", "the phases, bands and saddle relaxed again in PBEsol, in our DFT code, with steps from PET-MAD (96 atoms): 1,072 s on 8 vCPUs (AMD EPYC 9755).", "tighter PBEsol relaxations of the phases in our DFT code (96 atoms): 235 s on 8 vCPUs (AMD EPYC 9755).", "PBEsol single points in our DFT code, with a search for lower electronic states (96 atoms): 161 s on 8 vCPUs (AMD EPYC 9755).", "the phases, bands and saddle relaxed again in LDA, in our DFT code, with steps from PET-MAD (96 atoms): 2,864 s on 8 vCPUs (AMD EPYC 9755).", "tighter LDA relaxations of the phases in our DFT code (96 atoms): 181 s on 8 vCPUs (AMD EPYC 9755).", "LDA single points in our DFT code, with a search for lower electronic states (96 atoms): 116 s on 8 vCPUs (AMD EPYC 9755).", "HSE06 single points in our DFT code, with a search for lower electronic states, 3 runs (96 atoms): 28 to 83 s each on one H100.", "r²SCAN+rVV10 single points in our DFT code, with a search for lower electronic states and Berry phases (96 atoms): 2,002 s on 8 vCPUs (AMD EPYC 9755).", "PBEsol single points in our DFT code, with a search for lower electronic states and Berry phases (96 atoms): 383 s on 8 vCPUs (AMD EPYC 9755).", "LDA single points in our DFT code, with a search for lower electronic states and Berry phases (96 atoms): 359 s on 8 vCPUs (AMD EPYC 9755).", "r²SCAN+rVV10 single points in our DFT code, with a search for lower electronic states, 2 runs (96 atoms): 187 to 311 s each on 8 vCPUs (AMD EPYC 9755)."]}